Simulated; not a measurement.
{"formula": "AgGaTe2", "space_group": "I-42d", "property": "the optical frequencies, with the atoms that move in each", "method": {"name": "lattice dynamics at Γ, starting from the crystal as relaxed in vdW-DF2", "program": "VASP 6.6.1", "run_in": "vdW-DF2", "as_run": ["VASP calculated the vibrations at Γ from displacements in vdW-DF2, for the relaxed crystal."], "in_general": "The harmonic frequencies at the zone centre of the primitive cell are calculated in the ground state's own method and magnetic order, for a metal or an insulator. They leave out the longitudinal shift, anharmonicity and the rest of the zone, so they can't show that a crystal is stable. Against 15 or more crystals' measurements, r²SCAN's and HSE06's highest frequency was typically 2 or 3% off, more if soft. Our DFT code gives the force constants, or VASP the forces on displaced atoms, from which our own scripts take them. The scripts impose the crystal's symmetry and the acoustic sum rule, and find the modes."}, "notes": ["VASP calculated the vibrations at Γ from displacements in vdW-DF2, for the relaxed crystal."], "values": {"lowest_optical_vibration_at_Γ_in_cm⁻¹": 24, "highest_vibration_at_Γ_without_the_longitudinal_shift_in_cm⁻¹": 169}, "structure": {"cell": {"a": 6.645, "c": 12.701}, "sites": [["Ag", "4a", 0, 0, 0], ["Ga", "4b", 0, 0, 0.5], ["Te", "8d", 0.2681, 0.25, 0.125]], "relaxed_in": "vdW-DF2", "starting_structure": "a measured one from the Crystallography Open Database"}, "notes_on_the_results": {"notes": ["Optical vibrations at Γ in cm⁻¹, each with the element that has the largest share of its kinetic energy: 24 (×2, 58% Ag), 43 (46% Ag), 49 (70% Ag), 56 (×2, 45% Te), 94 (×2, 56% Ag), 104 (100% Te), 105 (100% Te), 111 (58% Te), 112 (66% Te), 112 (100% Te), 112 (×2, 62% Te), 156 (×2, 59% Ga), 158 (55% Ga), 168 (79% Ga), 169 (×2, 78% Ga).", "Each element's frequency in cm⁻¹, if one of its atoms moved in every primitive cell, all in step, with the other atoms held, as a root mean square over sites and directions: Ag 72, Ga 139 and Te 102. The root mean square of all the frequencies at Γ, with the three acoustic ones as zero, is 107 cm⁻¹."]}, "run_times": {"this_calculation": ["VASP, vdW-DF2 forces in one displaced cell for Γ phonons, 7 runs (8 atoms, 392 k-points): 5.7 to 11 min each on 16 vCPUs, summing to 59 min."]}}